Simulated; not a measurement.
{"formula": "MnSbS2Br", "space_group": "C2/m", "property": "lattice thermal conductivity", "of": {"temperature_K": 300}, "method": {"name": "the phonons' Boltzmann equation with three-phonon, four-phonon and isotope scattering but none by spins, and wave-like tunnelling between branches, on forces from r²SCAN+rVV10", "program": "The DFT code, phono3py 4.13 and FourPhonon 1.3, with our own scripts for the force constants", "known_error": "In our test of r²SCAN+rVV10 near 300 K on 14 crystals of layers or chains, and none of molecules, it was typically a factor of 1.4 from the measured value, and mostly too high. None of those was a metal or a magnet, or held hydrogen."}, "notes": ["The conductivity is a mean over directions, for the perfect lattice as it is at 0 K, whether or not that survives to this temperature.", "The force constants were fitted to the forces in 70 randomly displaced supercells, with Born charges found by perturbation theory with PBEsol+U, on the crystal as relaxed in that, with a U of 3.9 eV on Mn.", "Across weak bonds the value is the least sure: in three layered crystals, other random supercells moved it by 11 to 24%, and the ratio of the best direction to the worst by up to 37%.", "The strongest bonds set the cubic forces' share, which says little of a loosely held atom.", "The carriers' medians are weighted by the heat that each mode carries, and that of the free path needn't be the product of the other two. These medians follow whichever modes still carry the heat, so more scattering can raise them.", "The carriers' speed along a direction is only its part that way, and the figures that name no direction are of the mean.", "Branches are counted from the lowest at each wavevector.", "The phonons' mesh has 1,050 wavevectors, and a listed mode's share of the heat is that of all its equivalent wavevectors together. The modes nearest Γ also stand for the longer waves that the mesh misses, so their shares, and those of the lowest frequencies, depend on the mesh.", "Tunnelling between branches is in the conductivity, and is left out of the shares of the heat and of the medians.", "An element's sites are numbered in the order in which the structure lists them.", "The heat capacity and the diffusivity too are the vibrations' alone.", "Wavevectors q are in the reciprocal axes of the conventional cell.", "The values leave out spin–orbit coupling.", "The remaining notes are on the crystal's structure and ground state.", "Without a U, the gap in r²SCAN+rVV10 of a compound with moments on an open d shell can be several times too narrow.", "r²SCAN+rVV10 can choose the wrong magnetic order, or give one to a crystal that really has none."], "caution": "Some of these results are doubtful; see the notes after them.", "structure": {"cell": {"a": 12.559, "b": 3.84, "c": 9.47, "beta": 91.63}, "sites": [["Mn", "2a", 0, 0, 0], ["Mn", "2c", 0, 0, 0.5], ["Sb", "4i", 0.2908, 0, 0.1921], ["S", "4i", 0.0728, 0, 0.7571], ["S", "4i", 0.361, 0, 0.9489], ["Br", "4i", 0.3655, 0, 0.5672]], "relaxed_in": "r²SCAN+rVV10", "starting_structure": "a measured one from the Crystallography Open Database"}, "values": {"conductivity_W_per_m_K": 1.5, "conductivity_by_axis_W_per_m_K": {"a": 1.1, "b": 2.3, "c": 1.2}, "principal_conductivities_W_per_m_K": [1.0, 1.3, 2.3], "isotopically_pure_conductivity_W_per_m_K": 1.5, "conductivity_in_100_nm_grains_W_per_m_K": 1.2, "conductivity_by_axis_within_one_100_nm_grain_W_per_m_K": {"a": 0.85, "b": 2.0, "c": 0.82}, "frequency_below_which_heat_is_carried_in_100_nm_grains_cm-1": {"50%": 51, "90%": 142}, "percent_of_heat_by_the_lowest_three_branches_in_100_nm_grains": 54, "lattice_thermal_diffusivity_mm2_per_s": 0.9, "isochoric_heat_capacity_MJ_per_m3_K": 1.71, "heat_carriers": {"median_free_path_nm": 16, "median_speed_km_per_s": 2.1, "median_lifetime_ps": 7.0, "percent_of_heat_capacity_that_carries_half_the_heat": 0.89}, "heat_carriers_along_the_best_direction": {"median_speed_km_per_s": 1.6, "median_lifetime_ps": 4.8, "percent_of_heat_capacity_that_carries_half_the_heat": 1.4}, "heat_carriers_along_the_worst_direction": {"median_speed_km_per_s": 1.3, "median_lifetime_ps": 15, "percent_of_heat_capacity_that_carries_half_the_heat": 0.22}, "frequency_below_which_heat_is_carried_cm-1": {"50%": 39, "90%": 117}, "percent_of_heat_by_frequency_cm-1": {"0 to 20": 22, "20 to 40": 29, "40 to 60": 17, "60 to 80": 13, "80 to 100": 5, "100 to 120": 4, "120 to 140": 2, "140 to 160": 1, "160 to 180": 2, "over 180": 5}, "percent_of_heat_by_branch": {"1": 23, "2": 20, "3": 22, "4": 5, "5": 4, "6": 5, "7 to 30": 23}, "modes_that_carry_the_most_heat": [{"branch": 3, "at": "q = (1/5, 0, 0)", "equivalent_wavevectors": 2, "frequency_cm-1": 20, "speed_km_per_s": 3.7, "lifetime_ps": 45, "percent_of_heat": 2.9}, {"branch": 3, "at": "q = (0, 1/15, 1/7)", "equivalent_wavevectors": 4, "frequency_cm-1": 32, "speed_km_per_s": 4.2, "lifetime_ps": 19, "percent_of_heat": 2.8}, {"branch": 1, "at": "q = (0, 0, 1/7)", "equivalent_wavevectors": 2, "frequency_cm-1": 12, "speed_km_per_s": 2.3, "lifetime_ps": 120, "percent_of_heat": 2.8}, {"branch": 2, "at": "q = (0, 0, 1/7)", "equivalent_wavevectors": 2, "frequency_cm-1": 13, "speed_km_per_s": 2.5, "lifetime_ps": 93, "percent_of_heat": 2.5}, {"branch": 3, "at": "q = (0, 1/15, 0)", "equivalent_wavevectors": 2, "frequency_cm-1": 26, "speed_km_per_s": 4.5, "lifetime_ps": 24, "percent_of_heat": 2.5}, {"branch": 1, "at": "q = (1/5, 1/15, 0)", "equivalent_wavevectors": 4, "frequency_cm-1": 17, "speed_km_per_s": 2.1, "lifetime_ps": 52, "percent_of_heat": 1.9}, {"branch": 1, "at": "q = (1/5, 0, 0)", "equivalent_wavevectors": 2, "frequency_cm-1": 12, "speed_km_per_s": 2.3, "lifetime_ps": 68, "percent_of_heat": 1.7}, {"branch": 2, "at": "q = (1/5, 1/15, 0)", "equivalent_wavevectors": 4, "frequency_cm-1": 18, "speed_km_per_s": 2.4, "lifetime_ps": 33, "percent_of_heat": 1.6}], "heat_capacity_weighted_anharmonic_linewidth_percent_of_frequency": 4.7, "cubic_forces_at_classical_thermal_displacements_percent_of_harmonic": 19, "four_phonon_percent_of_heat_carrying_phonons_scattering": 11, "tunnelling_percent_of_conductivity": 14}, "ground_state": {"method": "r²SCAN+rVV10", "program": "dft", "energy_above_hull_meV_per_atom": 0, "magnetic_order": "antiferromagnetic"}, "notes_on_the_results": {"notes": ["The direction of the lowest principal value lies 40° from a.", "The forces are those of the antiferromagnetic state that was calculated, at 0 K. Its spins then have less symmetry than the crystal, so the fit averages the force constants over their domains, and misses the harmonic forces by 0.7%. Heat that the spins carry is left out, and so is their scattering of phonons. That scattering would lower the lattice's part, above all where the spins are disordered. In our test at 300 K, MnF₂, MnO and MnTe, and NiO and Fe₂O₃ with a U, came out at 0.7 to 1.4 times their measured conductivities, but Cr₂O₃ at 3.4 times.", "The conductivity would be 12% higher without four-phonon scattering, and unchanged in the relaxation-time approximation.", "Our own correction for the longest sound waves, which phono3py's mesh samples poorly, gives 11% of the conductivity.", "The grains' walls are taken to scatter every phonon. The conductivity in grains includes 0.21 W/(m K) of tunnelling, which was calculated again with the walls' scattering added to the modes' widths. The values by axis within one grain include tunnelling.", "Tunnelling isn't calculated again for the mean values without four-phonon scattering and with one isotope of each element, but is held at 0.21 W/(m K).", "By the fitted force constants, the lowest optical mode at Γ is 44 cm⁻¹, moving the atoms mostly along b, with 95% of its kinetic energy on Sb; and the lowest mode of the waves that double the cell, at q = (0, 0, 1/2), is 31 cm⁻¹, moving the atoms mostly along b, with 70% of its kinetic energy on Sb, 19% on S and 12% on Mn (12% on Mn1). Under 40 cm⁻¹ the fit can be off by tens of cm⁻¹, and can hide a weak instability. A mode can be low because its atoms are heavy, so these shares needn't show which atom is held most loosely.", "At 300 K its phonons are strongly damped. Heat then also shifts their frequencies, which is left out, and can change the value by a third or more.", "The fitted force constants give no imaginary phonon.", "Its harmonic spectrum, by frozen waves, leaves it unsettled whether any mode is imaginary."]}, "run_times": {"this_property": ["Drawing of randomly displaced supercells: 2 s on 4 vCPUs (AMD EPYC).", "r²SCAN+rVV10 single point, 74 runs (spin-polarised): from 15 s (60 atoms, 4 k-points) to 92 s (100 atoms, 9 k-points) on 16 vCPUs (AMD EPYC), summing to 52 min.", "PBEsol+U single point (20 atoms, 24 k-points, spin-polarised): 16 s on 4 vCPUs (AMD EPYC).", "PBEsol+U relaxation, 2 runs (20 atoms, spin-polarised): 18 s (24 k-points, 8 steps) and 21 s (80 k-points, 2 steps) on 16 vCPUs (AMD EPYC).", "PBEsol+U single point with band energies, 4 runs (20 atoms, 80 k-points, spin-polarised): from 16 s (bands at 15 k-points) to 47 s (bands at 109 k-points) on 16 vCPUs (AMD EPYC), summing to 1.9 min.", "PBEsol+U DFPT permittivity and Born charges with their ground state (20 atoms, 48 k-points, further k-points of its own for the field's response, spin-polarised): 1.7 min on 16 vCPUs (AMD EPYC).", "phono3py and FourPhonon, phonon Boltzmann transport with three-phonon scattering and randomly sampled four-phonon processes, after a fit of force constants to given forces (10 atoms, 1,050 three-phonon q-points): 14 min on 16 vCPUs (Intel Xeon).", "Together these used 19 vCPU-hours."]}}